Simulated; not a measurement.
{"formula": "Ca2YbSbO6", "space_group": "Pc", "property": "electric field gradients and quadrupole couplings", "method": {"name": "r²SCAN", "program": "dft", "known_error": "In our tests on 74 crystals, none a known magnet or with a U, 83 quadrupole couplings lay typically 10% from the measured ones, but small ones can be far off, and in four salts with nearly degenerate d orbitals Fe's Mössbauer splittings were mostly 1.6 to 3 times too large."}, "notes": ["The gradients are for atoms at rest. Vzz is the tensor's principal value of largest size. A coupling is the size of eQVzz/h, for the isotope's tabulated quadrupole moment Q (Stone, IAEA, INDC(NDS)-0833, 2021). A site's number counts its element's sites in the structure's order.", "Spin–orbit coupling is left out, which can move the gradients at and beside Yb and Sb. In our tests it moved some heavy elements' by next to nothing, and Bi's in Bi₂Se₃ by over half.", "The gradients are those of the magnetic state, whose order, uneven filling of the orbitals or slight distortion can give a site a gradient or an asymmetry that the structure's symmetry forbids. Where it makes a site's atoms differ, the largest is given. An NQR line leaves out the hyperfine field of that order, which would split it.", "The remaining notes are on the crystal's structure and ground state.", "r²SCAN binds trivalent Yb too weakly, by about 0.6 eV for each Yb atom beyond its usual error, and divalent YbCl₂ by 0.4, in our tests against measurement. It also puts Yb's filled 4f levels too high, which narrows the gap of a compound of divalent Yb or closes it.", "Beside the open 4f shell of trivalent Ce, Eu or Yb, the gap in r²SCAN usually opens at the 4f levels, and was 4 to 8 times too narrow in our tests on five oxides.", "With spin–orbit coupling a gap in r²SCAN is usually too narrow, so it needn't be nearer the real one than the gap without.", "r²SCAN can choose the wrong magnetic order, or give one to a crystal that really has none."], "caution": "The crystal's structure or ground state is in some doubt; see the notes after the results.", "structure": {"cell": {"a": 5.533, "b": 5.817, "c": 9.692, "beta": 123.83}, "sites": [["Ca", "2a", 0, 0.2017, 0], ["Ca", "2a", 0.2292, 0.2515, 0.7437], ["Yb", "2a", 0.4483, 0.3055, 0.4763], ["Sb", "2a", 0.7349, 0.2394, 0.2501], ["O", "2a", 0.009, 0.4923, 0.8401], ["O", "2a", 0.0891, 0.0659, 0.3107], ["O", "2a", 0.395, 0.4089, 0.2132], ["O", "2a", 0.5092, 0.0571, 0.6705], ["O", "2a", 0.6231, 0.3289, 0.024], ["O", "2a", 0.822, 0.1733, 0.4776]], "relaxed_in": "r²SCAN", "starting_structure": "a guess, made by putting other elements into another crystal's structure, and relaxing or resizing it with learned potentials"}, "values": {"sites": {"Ca1": {"Vzz_1e21_V_per_m2": -3.98, "asymmetry": 0.24, "isotope": "43Ca", "quadrupole_coupling_size_MHz": 3.92, "highest_NQR_line_MHz": 0.836}, "Ca2": {"Vzz_1e21_V_per_m2": -2.83, "asymmetry": 0.72, "isotope": "43Ca", "quadrupole_coupling_size_MHz": 2.79, "highest_NQR_line_MHz": 0.566}, "Yb": {"Vzz_1e21_V_per_m2": null}, "Sb": {"Vzz_1e21_V_per_m2": -3.24, "asymmetry": 0.73, "Vzz_axis": "towards a neighbouring O", "isotope": "121Sb", "quadrupole_coupling_size_MHz": 42.6, "highest_NQR_line_MHz": 11.8}, "O1": {"Vzz_1e21_V_per_m2": 6.78, "asymmetry": 0.47, "isotope": "17O", "quadrupole_coupling_size_MHz": 4.2, "highest_NQR_line_MHz": 1.21}, "O2": {"Vzz_1e21_V_per_m2": 6.73, "asymmetry": 0.2, "isotope": "17O", "quadrupole_coupling_size_MHz": 4.17, "highest_NQR_line_MHz": 1.24}, "O3": {"Vzz_1e21_V_per_m2": 6.81, "asymmetry": 0.42, "isotope": "17O", "quadrupole_coupling_size_MHz": 4.22, "highest_NQR_line_MHz": 1.23}, "O4": {"Vzz_1e21_V_per_m2": 7.56, "asymmetry": 0.15, "isotope": "17O", "quadrupole_coupling_size_MHz": 4.68, "highest_NQR_line_MHz": 1.4}, "O5": {"Vzz_1e21_V_per_m2": 7.49, "asymmetry": 0.13, "isotope": "17O", "quadrupole_coupling_size_MHz": 4.64, "highest_NQR_line_MHz": 1.39}, "O6": {"Vzz_1e21_V_per_m2": 6.86, "asymmetry": 0.11, "isotope": "17O", "quadrupole_coupling_size_MHz": 4.25, "highest_NQR_line_MHz": 1.27}}}, "ground_state": {"method": "r²SCAN", "program": "dft", "energy_above_hull_meV_per_atom": 0, "magnetic_order": "ferromagnetic", "kind_of_order_is_decided_in_this_method": false}, "notes_on_the_results": {"notes": ["In 10²¹ V/m², Vzz comes out as +16.6 (asymmetry 0.70) at Yb. That isn't given as a value, since the f shell may be partly filled, and this calculation can't be relied on for which of its orbitals are filled.", "By Löwdin's projections, Sb's p orbital along the axis of Vzz holds 0.59 electrons, and the two across it 0.59 each on average. These counts move charge from anions to cations, so they compare only between sites with like neighbours, and to about 0.03 electron. In our tests an imbalance of under 0.2 electron followed the gradient poorly.", "The remaining notes are on the crystal's structure and ground state.", "The magnetic order is undecided, since the lowest states are too close to rank with confidence."]}, "run_times": {"this_property": ["r²SCAN single point with electric field gradients (20 atoms, 150 k-points, spin-polarised): 2.9 min on 16 vCPUs (AMD EPYC).", "r²SCAN single point (20 atoms, 150 k-points, spin-polarised): 4.0 min on 16 vCPUs (AMD EPYC).", "Together these used 1.8 vCPU-hours."]}}